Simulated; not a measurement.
{"formula": "Cr(BF4)Cl", "space_group": "C2/m", "property": "effective masses", "method": {"name": "r²SCAN+U+rVV10 without spin–orbit coupling or phonons, as the bare bands' conductivity masses, averaged over each edge's carriers at 300 K", "program": "The DFT code and BoltzTraP2 26.3.1"}, "notes": ["A carrier's mass is the harmonic mean over directions.", "The distance to the next band is the least at one k-point, among the states within 0.1 eV of the edge.", "The moments are held in their order, which a real crystal may have lost at 300 K. Another order, even of nearly the same energy, can halve or double a heavy mass.", "Values are capped at 50 mₑ. A heavier mass is only rough, and the interpolation's noise can make it far too light.", "These masses can depend strongly on the U, and with the same U two codes differed by a quarter in one of our tests. Real carriers in such a crystal may hop as small polarons, which are left out.", "Coordinates of k are in the reciprocal axes of the conventional cell.", "The remaining notes are on the crystal's structure and ground state.", "In our tests on five chlorides and bromides, the gap in r²SCAN with a U was up to 1.5 eV too narrow. We have tested no fluoride, whose gap may be several eV too narrow.", "r²SCAN+U+rVV10 can choose the wrong magnetic order, or give one to a crystal that really has none."], "caution": "Some of these results are doubtful; see the notes after them.", "values": {"electron_mass_mₑ": 20, "electron_masses_by_direction_mₑ": {"at 8° from the normal to the bc plane": 11, "at 8° from c": 18, "along b": "over 50"}, "electron_density_of_states_mass_mₑ": 18, "effective_density_of_conduction_states_at_300_K_per_cm3": 1.8e+21, "conduction_bottom_at": "zone-boundary point k = (0, 0, 0.5)", "distance_to_the_next_conduction_band_of_its_spin_eV": 1.93, "hole_mass_mₑ": 14, "hole_masses_by_direction_mₑ": {"along b": 5.2, "at 3° from a": "over 50", "at 3° from the normal to the ab plane": "over 50"}, "hole_density_of_states_mass_mₑ": 22, "effective_density_of_valence_states_at_300_K_per_cm3": 2.6e+21, "valence_top_at": "zone-boundary point k = (0.5, 0.5, 0)", "distance_to_the_next_valence_band_of_its_spin_eV": 0.37}, "structure": {"cell": {"a": 9.12, "b": 7.062, "c": 7.453, "beta": 120.41}, "sites": [["Cr", "4i", 0.2048, 0, 0.1784], ["B", "4i", 0.3883, 0, 0.7027], ["Cl", "4i", 0.0512, 0, 0.8156], ["F", "4i", 0.3521, 0, 0.492], ["F", "4i", 0.4288, 0, 0.1721], ["F", "8j", 0.1755, 0.3388, 0.26]], "relaxed_in": "r²SCAN+U+rVV10 (U = 1 eV on Cr)", "starting_structure": "a calculated one from the Alexandria database"}, "ground_state": {"method": "r²SCAN+U+rVV10", "program": "dft", "energy_above_hull_meV_per_atom": 29, "magnetic_order": "antiferromagnetic"}, "notes_on_the_results": {"notes": ["Electrons, whose edge lies at the zone-boundary point k = (0, 0, 0.5): 10.7 mₑ at 8° from the normal to the bc plane, 17.7 at 8° from c and 3000 along b, with a harmonic mean of 19.9. Their density-of-states mass, with all bands and valleys, is 17.5 mₑ. At the edge's own wavevector, the next band of its spin lies 2.16 eV higher. Among the states within 0.1 eV of the edge, that vertical distance falls to about 1.93 eV.", "Holes, whose edge lies at the zone-boundary point k = (0.5, 0.5, 0): 5.22 mₑ along b, 66 at 3° from a and 1000 at 3° from the normal to the ab plane, with a harmonic mean of 14.4. Their density-of-states mass, with all bands and valleys, is 21.9 mₑ. At the edge's own wavevector, the next band of its spin lies 0.50 eV lower. Among the states within 0.1 eV of the edge, that vertical distance falls to about 0.37 eV.", "The gap of these bands, 2.46 eV, is well under HSE06's, 4.36, but HSE06 can overstate the gaps of such compounds, so either may be the nearer.", "The remaining notes are on the crystal's structure and ground state.", "Started from a learned potential's guess instead, DFT relaxes the crystal into another form, with space group C2/m and 14.23 Å³ per atom, which is 18 meV per atom lower, and which the energy above the hull doesn't count."], "on_the_method": {"known_error": "We have no test on magnets or on bands as narrow as its electrons' and holes', whose masses depend strongly on the functional and the U, and whose real carriers often hop as small polarons."}}, "run_times": {"this_property": ["r²SCAN+U+rVV10 single point with band energies, 4 runs (14 atoms, 192 k-points, spin-polarised): from 15 s (bands at 72 k-points) to 60 s (bands at 320 k-points) on 16 vCPUs, summing to 2.4 min.", "BoltzTraP2, band interpolation and Boltzmann transport (14 atoms, 6 bands, 331 irreducible k-points): 6 s on 4 vCPUs (AMD EPYC).", "Together these used 39 vCPU-minutes."]}}